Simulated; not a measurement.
{"formula": "CaMgGeO4", "space_group": "Pnma", "property": "lattice thermal conductivity", "of": {"temperature_K": 600}, "method": {"name": "the phonons' Boltzmann equation with three-phonon, four-phonon and isotope scattering, and wave-like tunnelling between branches, on forces from r²SCAN", "program": "The DFT code, phono3py 4.13 and FourPhonon 1.3, with our own scripts for the force constants", "known_error": "In our test of r²SCAN near 300 K on 44 crystals that are bonded in three dimensions, it lay typically 13% above single crystals' measured values and 50% above polycrystals', and one in ten was off by a factor of 2."}, "notes": ["The crystal is taken as perfectly ordered, and any mixing of its elements on one kind of site, as in a solid solution, would usually lower the conductivity, and greatly if their masses differ widely.", "The conductivity is a mean over directions, for the perfect lattice as it is at 0 K, whether or not that survives to this temperature.", "The force constants were fitted to the forces in 50 randomly displaced supercells, with Born charges found by perturbation theory with r²SCAN.", "The strongest bonds set the cubic forces' share, which says little of a loosely held atom.", "The carriers' medians are weighted by the heat that each mode carries, and that of the free path needn't be the product of the other two. These medians follow whichever modes still carry the heat, so more scattering can raise them.", "Branches are counted from the lowest at each wavevector.", "The phonons' mesh has 189 wavevectors, and a listed mode's share of the heat is that of all its equivalent wavevectors together. The modes nearest Γ also stand for the longer waves that the mesh misses, so their shares, and those of the lowest frequencies, depend on the mesh.", "Tunnelling between branches is in the conductivity, and is left out of the shares of the heat and of the medians.", "The grains' walls are taken to scatter every phonon. The values by axis within one grain have the bulk crystal's tunnelling.", "An element's sites are numbered in the order in which the structure lists them.", "Wavevectors q are in the reciprocal axes of the conventional cell.", "The remaining notes are on the crystal's structure and ground state.", "The gap in r²SCAN is typically 20 to 30% too narrow, by our tests."], "structure": {"cell": {"a": 11.241, "b": 6.379, "c": 4.993}, "sites": [["Ca", "4c", 0.2255, 0.25, 0.488], ["Mg", "4a", 0, 0, 0], ["Ge", "4c", 0.42, 0.25, 0.9214], ["O", "4c", 0.0577, 0.25, 0.7559], ["O", "4c", 0.4209, 0.25, 0.2693], ["O", "8d", 0.1474, 0.5319, 0.2645]], "relaxed_in": "r²SCAN", "starting_structure": "a calculated one from the Materials Project"}, "values": {"conductivity_W_per_m_K": 3.4, "conductivity_by_axis_W_per_m_K": {"a": 2.6, "b": 3.8, "c": 4.0}, "isotopically_pure_conductivity_W_per_m_K": 3.5, "conductivity_in_100_nm_grains_W_per_m_K": 2.8, "conductivity_by_axis_within_one_100_nm_grain_W_per_m_K": {"a": 2.1, "b": 3.1, "c": 3.2}, "frequency_below_which_heat_is_carried_in_100_nm_grains_cm-1": {"50%": 83, "90%": 223}, "percent_of_heat_by_the_lowest_three_branches_in_100_nm_grains": 59, "lattice_thermal_diffusivity_mm2_per_s": 1.2, "isochoric_heat_capacity_MJ_per_m3_K": 2.98, "heat_carriers": {"median_free_path_nm": 18, "median_speed_km_per_s": 3.5, "median_lifetime_ps": 4.5, "percent_of_heat_capacity_that_carries_half_the_heat": 0.64}, "frequency_below_which_heat_is_carried_cm-1": {"50%": 71, "90%": 191}, "percent_of_heat_by_frequency_cm-1": {"0 to 50": 29, "50 to 100": 43, "100 to 150": 13, "150 to 200": 6, "200 to 250": 2, "250 to 300": 1, "300 to 350": 1, "over 350": 5}, "percent_of_heat_by_branch": {"1": 21, "2": 30, "3": 16, "4": 6, "5": 5, "6": 2, "7 to 84": 20}, "modes_that_carry_the_most_heat": [{"branch": 2, "at": "q = (0, 1/7, 1/9)", "equivalent_wavevectors": 4, "frequency_cm-1": 42, "speed_km_per_s": 4.0, "lifetime_ps": 29, "percent_of_heat": 5.6}, {"branch": 3, "at": "q = (0, 0, 1/9)", "equivalent_wavevectors": 2, "frequency_cm-1": 58, "speed_km_per_s": 7.7, "lifetime_ps": 11, "percent_of_heat": 4.3}, {"branch": 2, "at": "q = (1/3, 1/7, 1/9)", "equivalent_wavevectors": 8, "frequency_cm-1": 57, "speed_km_per_s": 3.7, "lifetime_ps": 11, "percent_of_heat": 3.8}, {"branch": 2, "at": "q = (1/3, 0, 1/9)", "equivalent_wavevectors": 4, "frequency_cm-1": 49, "speed_km_per_s": 3.8, "lifetime_ps": 14, "percent_of_heat": 3.2}, {"branch": 3, "at": "q = (0, 1/7, 0)", "equivalent_wavevectors": 2, "frequency_cm-1": 49, "speed_km_per_s": 6.4, "lifetime_ps": 11, "percent_of_heat": 3.1}, {"branch": 3, "at": "q = (1/3, 0, 0)", "equivalent_wavevectors": 2, "frequency_cm-1": 61, "speed_km_per_s": 5.6, "lifetime_ps": 7.3, "percent_of_heat": 2.3}, {"branch": 1, "at": "q = (0, 1/7, 0)", "equivalent_wavevectors": 2, "frequency_cm-1": 26, "speed_km_per_s": 3.5, "lifetime_ps": 27, "percent_of_heat": 2.3}, {"branch": 1, "at": "q = (1/3, 0, 0)", "equivalent_wavevectors": 2, "frequency_cm-1": 34, "speed_km_per_s": 3.3, "lifetime_ps": 19, "percent_of_heat": 2.1}], "heat_capacity_weighted_anharmonic_linewidth_percent_of_frequency": 3.8, "cubic_forces_at_classical_thermal_displacements_percent_of_harmonic": 22, "four_phonon_percent_of_heat_carrying_phonons_scattering": 8, "tunnelling_percent_of_conductivity": 16}, "ground_state": {"method": "r²SCAN", "program": "dft", "energy_above_hull_meV_per_atom": 0, "magnetic_order": "none"}, "notes_on_the_results": {"notes": ["The conductivity would be 7% higher without four-phonon scattering, and unchanged in the relaxation-time approximation.", "Our own correction for the longest sound waves, which phono3py's mesh samples poorly, gives 14% of the conductivity.", "Tunnelling isn't calculated again for the mean values without four-phonon scattering, with one isotope of each element and in grains, but is held at 0.56 W/(m K).", "By the fitted force constants, the lowest optical mode at Γ is 76 cm⁻¹, moving the atoms mostly along b, with 46% of its kinetic energy on Ge, 32% on O (12% on O3 and 11% on O1) and 16% on Mg; and the lowest mode of the waves that double the cell, at q = (1/2, 0, 0), is 49 cm⁻¹, moving the atoms mostly along b, with 39% of its kinetic energy on Ge, 32% on O (15% on O3), 17% on Ca and 13% on Mg.", "A separate calculation of its harmonic spectrum, by frozen waves, found no imaginary mode at its own wavevectors."]}, "run_times": {"this_property": ["Drawing of randomly displaced supercells: 2 s on 4 vCPUs (AMD EPYC).", "r²SCAN single point, 48 runs: from 9 s (140 atoms, 1 k-point) to 35 s (140 atoms, 6 k-points) on 16 vCPUs (AMD EPYC), summing to 15 min.", "r²SCAN single point, 6 runs: from 23 s to 32 s (both of those: 112 atoms, 1 k-point) on 4 vCPUs (AMD EPYC), summing to 2.8 min.", "r²SCAN DFPT permittivity and Born charges with their ground state (28 atoms, 24 k-points, further k-points of its own for the field's response): 22 s on 16 vCPUs (AMD EPYC).", "phono3py and FourPhonon, phonon Boltzmann transport with three-phonon scattering and randomly sampled four-phonon processes, after a fit of force constants to given forces (28 atoms, 189 three-phonon q-points): 5.1 min on 16 vCPUs (AMD EPYC).", "Together these used 5.6 vCPU-hours."]}}